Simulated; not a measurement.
{"film": "amorphous GeO₂", "guest": "Os", "charge": "+1", "method": "Plane-wave PAW DFT in our DFT code, at Γ, in fixed periodic cells with one added atom of the guest. Many starts were proposed by a learned potential, and r²SCAN found every structure here, with a cutoff of 330 eV, coarse grids and a held total spin. Energies are single points at those structures, with a free spin and the program's search for lower electronic states, in r²SCAN, r²SCAN+rVV10 and PBEsol at 570 eV, and in HSE06 and DD-PBE0 at 510 eV. (The cutoffs are smooth, and the program's warnings quote their upper ends, 10% higher.) Another method may prefer another site, spin or path than r²SCAN's. DD-PBE0 is PBE0 with 1/ε∞ of exact exchange, here 0.4. A full shell with a wide gap was tested for a magnetic state only in r²SCAN. There is no spin–orbit coupling, and no thermal or zero-point term. A cell's highest filled and lowest empty Kohn–Sham levels are given where they lie at the guest, shifted for its images, which can put them outside the gap.", "cells": "The film is modelled by 6 periodic cells, with no surface, which were chosen from 11 for a low energy and a wide gap. First the learned potential PET-MAD-S 1.6 quenched them from the melt at a median rate of about 60 K/ps, with springs to keep hot anions from pairing. r²SCAN, in an earlier build of our DFT code, then aged each by keeping whichever of over 100 local disturbances lowered it, and r²SCAN+rVV10 relaxed it to zero stress. This record uses 2 of them.", "check_against_measurements": "This film and charge haven't been checked. In the method's main check, which it missed, singly charged ions' barriers in SiO₂ and As₂Se₃ were about a quarter too low. Six looser comparisons were from 56% too low to 31% too high, and four disputed or doubtful measurements were missed by factors of 2 to 9.", "known_errors": "Cells' barriers scatter by a median 21% of their mean. A missed chain leaves a barrier too high, and a missed site too low. Searched twice as hard from another seed, 11 barriers under 2.8 eV moved by a mean of 7% (37% at worst). Higher ones are usually too high: 11 moved by a mean of 12% (39% at worst), mostly downwards. The RPA, at r²SCAN's structures, differed from 113 full shells' barriers by a mean of 4%, and VASP's r²SCAN from 14 barriers by 1%. In cells four times as large, 9 barriers at charge +1 moved by a mean of 1.4%, and 3 other saddles weren't found again. Real films have rarer and deeper traps, and other defects, than a few small cells do.", "film_alone": {"atoms_in_a_cell": {"Ge": 36, "O": 72}, "density_g_per_cm3": 3.45, "r²SCAN_permittivity_at_Γ_as_a_median_of_three_cells": {"static": 5.12, "optical": 2.5}, "gap_at_Γ_eV": {"r²SCAN": 4.08, "r²SCAN+rVV10": 4.04, "PBEsol": 3.39, "HSE06": 5.33, "DD-PBE0": 7.73}}, "definitions": "A cell's barrier is the highest top on the lowest chain of hops found that takes the guest from its lowest site to a site at least 10 Å away, and counts from the lowest site. The search, in r²SCAN, pulled the guest from the low sites in many directions, ran elastic bands between some of them, converged the saddles that mattered, and relaxed to both sides of each. The other methods were run only at the first site and r²SCAN's one or two highest tops, so they can miss their own highest. It's that atom's own barrier, with no field and no other defect. The charge is the whole cell's, and the barrier has no correction for its images. The film's strain energy is that of its atoms as they stand, with the guest taken away, over the untouched film. Its lasting change compares the last site with the first, each emptied and relaxed. Two of the film's atoms count as bonded up to 0.33 Å over their covalent radii's sum, unless both are Si, Ge, B or P and they share two or more N, O or C neighbours. A bond is listed as broken or made only if their distance also changes by over 0.5 Å, and a metal's contacts with metals, Si or Ge aren't listed.", "this_charge's_mean_energy_over_the_stablest_at_mid-gap_eV": {"r²SCAN": 0.0, "HSE06": 0.06}, "mean_barrier_eV": {"r²SCAN": 2.87, "r²SCAN+rVV10": 2.85, "PBEsol": 3.33, "HSE06": 2.76, "DD-PBE0": 2.58}, "methods_spread_percent_of_r²SCAN's": 26, "methods_agree_on_the_cells'_order": true, "rates": {"about": "log₁₀ of the rate a second of such a move, from each method's mean barrier, with an assumed prefactor of 10¹³ a second, no field, and the film and the charge unchanged. An error of 0.2 eV is 1.5 powers of ten at 400 °C.", "100 °C": {"r²SCAN": -25.8, "r²SCAN+rVV10": -25.5, "PBEsol": -32.0, "HSE06": -24.3, "DD-PBE0": -21.8, "r²SCAN's_slowest_and_fastest_cells": [-26.3, -25.2]}, "400 °C": {"r²SCAN": -8.5, "r²SCAN+rVV10": -8.3, "PBEsol": -11.9, "HSE06": -7.7, "DD-PBE0": -6.3, "r²SCAN's_slowest_and_fastest_cells": [-8.8, -8.2]}}, "by_cell": {"cell 1": {"search": "4 paths that a learned potential proposed, 540 pulls (205 of them drawing together atoms of the film that had lost a bond) and 13 bands met 376 sites and 36 converged saddles, in 24,606 force calls, of which the last 8,116 gained little or nothing.", "barrier_eV": {"r²SCAN": 2.91, "r²SCAN+rVV10": 2.9, "PBEsol": 3.36, "HSE06": 2.92, "DD-PBE0": 3.01}, "r²SCAN": {"lowest_site": {"film's_bonds_changed": {"broken": {"Ge–O": 3}, "made": {"Ge–O": 1}}, "neighbours_Å": "O 1.69, O 1.91, O 2.29, Ge 2.44, Ge 2.52", "guest's_Bader_charge_e": 1.19, "cell's_moment_μB": 1.0, "guest's_Hirshfeld_moment_μB": 0.53, "highest_filled_level": {"over_the_film's_valence_edge_eV": 0.95, "share_on_the_guest": 0.48}, "lowest_empty_level": {"over_the_film's_valence_edge_eV": 2.46, "share_on_the_guest": 0.45}, "film's_strain_energy_eV": 9.79, "atoms_within_3.6_Å_of_the_guest_xyz": "O -0.02 -0.57 1.59; O 0.61 1.79 -0.22; O 1.10 -0.08 -2.01; Ge -2.43 0.14 -0.20; Ge -0.87 -2.12 -1.05; O -2.73 -1.69 -0.52; Ge -0.20 3.32 -0.58; Ge -0.03 -0.46 -3.39; O -0.95 -1.81 -2.79; Ge 2.90 0.25 -1.94; O 3.48 0.15 -0.29"}, "highest_top": {"distance_from_the_lowest_site_Å": 7.9, "film's_bonds_changed_since_then": {"broken": {"Ge–O": 4}, "made": {"Ge–O": 4}}, "neighbours_Å": "O 1.69, O 2.06, O 2.13, O 2.48", "guest's_Bader_charge_e": 1.32, "cell's_moment_μB": 1.0, "guest's_Hirshfeld_moment_μB": 0.71, "highest_filled_level": {"over_the_film's_valence_edge_eV": 1.73, "share_on_the_guest": 0.52}, "lowest_empty_level": {"over_the_film's_valence_edge_eV": 2.83, "share_on_the_guest": 0.5}, "film's_strain_energy_eV": 7.12, "atoms_within_3.6_Å_of_the_guest_xyz": "O -0.57 0.10 -1.58; O 1.82 0.39 0.89; O -1.83 -1.05 0.26; O 1.04 2.07 -0.91; Ge 1.07 2.34 0.89; O 0.56 -0.72 2.84; Ge 2.23 -0.57 2.35; Ge -2.36 -1.97 -1.27; Ge -2.86 -0.87 1.73"}, "hops": [{"top_eV": 2.63, "top_is": "the highest point of a pull or a band, as no saddle converged", "neighbours_at_the_top_Å": "O 1.89, O 2.01, Ge 2.33, O 2.33, O 2.70", "next_site_eV": 0.33, "neighbours_there_Å": "O 1.94, O 1.97, O 2.23, O 2.27, Ge 2.34", "guest_moves_Å": 2.1, "film's_largest_move_Å": 1.6, "lesser_sites_passed": 3}, {"top_eV": 2.84, "top_is": "the highest point of a pull or a band, as no saddle converged", "neighbours_at_the_top_Å": "O 2.05, O 2.12, O 2.36, O 2.40, Ge 2.51", "next_site_eV": 1.19, "neighbours_there_Å": "O 1.92, O 2.15, O 2.15, O 2.21, Ge 2.37", "guest_moves_Å": 1.2, "film's_largest_move_Å": 1.7, "lesser_sites_passed": 3}, {"top_eV": 2.7, "neighbours_at_the_top_Å": "O 1.97, O 2.06, O 2.14, O 2.22, Ge 2.37", "next_site_eV": 1.23, "neighbours_there_Å": "O 1.67, O 2.00, Ge 2.43, Ge 2.50", "guest_moves_Å": 3.1, "film's_largest_move_Å": 2.0, "lesser_sites_passed": 5}, {"top_eV": 2.71, "neighbours_at_the_top_Å": "O 1.76, O 2.00, Ge 2.40", "next_site_eV": 1.22, "neighbours_there_Å": "O 1.66, O 1.79, Ge 2.61", "guest_moves_Å": 2.5, "film's_largest_move_Å": 2.1, "lesser_sites_passed": 6}, {"top_eV": 2.91, "neighbours_at_the_top_Å": "O 1.69, O 2.06, O 2.13, O 2.48", "next_site_eV": 0.88, "neighbours_there_Å": "O 1.70, O 1.92, O 2.13, Ge 2.41, Ge 2.45", "guest_moves_Å": 2.9, "film's_largest_move_Å": 2.2, "lesser_sites_passed": 9}, {"top_eV": 2.51, "top_is": "the highest point of a pull or a band, as no saddle converged", "neighbours_at_the_top_Å": "O 1.66, O 1.83, Ge 2.45, O 2.60", "next_site_eV": 2.38, "neighbours_there_Å": "O 1.65, O 1.85, O 2.16, Ge 2.50", "guest_moves_Å": 1.7, "film's_largest_move_Å": 0.6}], "film's_bonds_changed_at_the_end": {"broken": {"Ge–O": 5}, "made": {"Ge–O": 4}}, "lasting_change_in_the_film_eV": 1.09}}, "cell 2": {"search": "830 pulls (247 of them drawing together atoms of the film that had lost a bond) and 21 bands met 458 sites and 60 converged saddles, in 34,430 force calls, of which the last 14,822 gained little or nothing.", "barrier_eV": {"r²SCAN": 2.83, "r²SCAN+rVV10": 2.81, "PBEsol": 3.31, "HSE06": 2.61, "DD-PBE0": 2.16}, "r²SCAN": {"lowest_site": {"film's_bonds_changed": {"broken": {"Ge–O": 3}, "made": {"Ge–O": 2}}, "neighbours_Å": "O 1.69, O 1.91, O 2.30, Ge 2.40, Ge 2.57", "guest's_Bader_charge_e": 1.26, "cell's_moment_μB": 1.0, "guest's_Hirshfeld_moment_μB": 0.56, "highest_filled_level": {"over_the_film's_valence_edge_eV": 0.99, "share_on_the_guest": 0.5}, "lowest_empty_level": {"over_the_film's_valence_edge_eV": 2.44, "share_on_the_guest": 0.47}, "film's_strain_energy_eV": 10.0, "atoms_within_3.6_Å_of_the_guest_xyz": "O 1.19 1.03 0.62; O 0.23 -0.71 -1.76; O -2.09 -0.22 -0.94; Ge 0.97 -1.84 1.18; Ge -1.58 0.39 1.99; O -0.67 1.93 -1.88; Ge -2.26 1.21 -2.05; O -1.62 -2.26 2.04; Ge 1.23 -1.62 -2.86; O 2.70 -1.77 1.42; Ge -3.47 -0.88 0.04"}, "highest_top": {"distance_from_the_lowest_site_Å": 7.4, "film's_bonds_changed_since_then": {"broken": {"Ge–O": 2}, "made": {"Ge–O": 3}}, "neighbours_Å": "O 2.05, O 2.11, O 2.19, O 2.35", "guest's_Bader_charge_e": 0.76, "cell's_moment_μB": 1.0, "guest's_Hirshfeld_moment_μB": 0.87, "highest_filled_level": {"over_the_film's_valence_edge_eV": 2.31, "share_on_the_guest": 0.8}, "film's_strain_energy_eV": 1.47, "atoms_within_3.6_Å_of_the_guest_xyz": "O 1.28 -0.31 1.57; O -1.83 0.76 -0.72; O -0.10 -2.11 0.56; O 0.52 2.01 -1.10; Ge 2.84 -0.12 0.65; Ge 0.47 -1.80 2.25; Ge -2.77 1.36 0.70; O 3.11 0.85 -0.78; Ge 2.25 2.37 -0.78; Ge -2.41 0.47 -2.40; O -1.84 2.61 1.49; O -3.14 -0.04 1.63"}, "hops": [{"top_eV": 1.98, "neighbours_at_the_top_Å": "O 1.90, O 2.16, O 2.20, Ge 2.35, O 2.46", "next_site_eV": 0.28, "neighbours_there_Å": "O 1.92, O 1.96, O 2.13, O 2.29, Ge 2.30", "guest_moves_Å": 2.2, "film's_largest_move_Å": 1.6, "lesser_sites_passed": 2}, {"top_eV": 1.9, "neighbours_at_the_top_Å": "O 1.71, O 1.98, O 2.33, Ge 2.48, O 2.49, Ge 2.69", "next_site_eV": 0.25, "neighbours_there_Å": "O 1.68, O 2.13, O 2.27, Ge 2.44, Ge 2.56, O 2.58", "guest_moves_Å": 2.3, "film's_largest_move_Å": 1.6, "lesser_sites_passed": 2}, {"top_eV": 2.29, "top_is": "the highest point of a pull or a band, as no saddle converged", "neighbours_at_the_top_Å": "O 1.95, O 1.99, O 2.04, Ge 2.35, O 2.69", "next_site_eV": 1.17, "neighbours_there_Å": "O 1.94, O 2.05, O 2.16, O 2.17, Ge 2.35", "guest_moves_Å": 3.5, "film's_largest_move_Å": 1.8, "lesser_sites_passed": 2}, {"top_eV": 2.83, "neighbours_at_the_top_Å": "O 2.05, O 2.11, O 2.19, O 2.35", "next_site_eV": 1.33, "neighbours_there_Å": "O 1.91, O 2.05, O 2.20, Ge 2.35, O 2.37", "guest_moves_Å": 3.6, "film's_largest_move_Å": 1.2, "lesser_sites_passed": 5}, {"top_eV": 2.4, "neighbours_at_the_top_Å": "O 2.07, O 2.18, O 2.37, Ge 2.47, O 2.69", "next_site_eV": 0.98, "neighbours_there_Å": "O 1.88, O 1.90, O 2.13, Ge 2.26", "guest_moves_Å": 1.9, "film's_largest_move_Å": 1.7, "lesser_sites_passed": 3}, {"top_eV": 1.79, "neighbours_at_the_top_Å": "O 1.88, O 1.94, Ge 2.31, O 2.38", "next_site_eV": 1.89, "neighbours_there_Å": "O 1.89, O 1.98, O 2.08, Ge 2.29", "guest_moves_Å": 1.5, "film's_largest_move_Å": 1.5, "lesser_sites_passed": 1}], "film's_bonds_changed_at_the_end": {"broken": {"Ge–O": 4}, "made": {"Ge–O": 5}}, "lasting_change_in_the_film_eV": 0.0}}}, "doubts": ["Some of these results are doubtful; see the notes after them."], "notes_on_the_results": {"doubts": ["In cell 1 the guest leaves the film damaged, so a lower way probably exists, which may be a collective one."]}, "run_times": ["further relaxations at one charge, in r²SCAN at the searches' cutoff, in our DFT code, 2 runs (109 atoms): 245 to 301 s each on one H100.", "a stretch of the search for hops, in r²SCAN at the searches' cutoff, in our DFT code, 7 runs (109 atoms): 1,104 to 4,217 s each on one H100.", "searches for saddles and their ends with a learned potential, and not DFT, 4 runs (109 atoms): 731 to 801 s each on one shared H100.", "saddles from proposed paths, in r²SCAN at the searches' cutoff, in our DFT code (109 atoms): 433 s on one H100.", "single points in r²SCAN, with the search for lower states, in our DFT code, 7 runs (108 to 109 atoms): 144 to 1,421 s each on 8 vCPUs (AMD EPYC 9755).", "single points in r²SCAN, then r²SCAN+rVV10, then PBEsol, with the search for lower states, in our DFT code, 5 runs (109 atoms): 475 to 719 s each on 8 vCPUs (AMD EPYC 9755).", "single points in HSE06, then DD-PBE0, with the search for lower states, in our DFT code, 5 runs (109 atoms): 35 to 79 s each on one H100.", "relaxations of the film with the guest taken out, in r²SCAN at the searches' cutoff, in our DFT code, 2 runs (108 atoms): 461 to 1,200 s each on 4 vCPUs (AMD EPYC 9755).", "bands that could complete a lower chain, in r²SCAN at the searches' cutoff, in our DFT code (109 atoms): 231 s on one H100."]}